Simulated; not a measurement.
{"formula": "FeNi6Pt5", "space_group": "Immm", "property": "relaxed structure and formation energy", "method": {"name": "r²SCAN", "program": "dft", "known_error": "On magnetic metals in our tests, it missed measured formation enthalpies by 0.08 eV per atom and volumes by 2% on average. Its competing phases and elements may have used any of our builds. Put on one zero, their energies agreed within 0.13 meV per atom in nine of ten, but about one magnetic run in fifty ended in another state."}, "notes": ["A learned potential took the relaxation's first steps, and DFT finished it. No distortion of lower symmetry was looked for, except any that an order of spins or orbitals brings, so the crystal may be unstable against one.", "The values with spin–orbit coupling rest on a further run, with no atom moved and the spins started along c. All the others leave it out.", "The hull is built from a list of measured and predicted phases of these elements, in the same method. Most of those were relaxed by a learned potential and then loosely by DFT, which in a few left the potential's cell as it was.", "In our tests the cohesive energies of 22 transition metals missed by 0.4 eV per atom on average, and a compound carries its elements' errors in proportion.", "The states at the Fermi level are averaged over about 0.1 eV.", "A label such as Ni1 counts that element's sites, in the structure's order.", "The formation energy is relative to ferromagnetic bcc Fe, ferromagnetic fcc Ni and fcc Pt.", "Our list of phases has no other structure of this formula, so none was compared.", "r²SCAN puts the magnetic metals Cr, Fe and Co too low in energy beside many of their compounds, so one that has been made can seem unstable, most of all where that element is among its competing phases. In our tests, the formation energies of CoSb, Co₂P, Zr₂Co, HfCo₂, FeGe, FeSi and Cr₃Si lay about 0.1 to 0.2 eV per atom above measured ones, but those of Pt's alloys with Cr or Fe (CrPt₃, FePt, FePt₃ and Fe₃Pt) lay about as far below.", "r²SCAN can give a metal moments that are too large, or that the real one lacks, and can choose the wrong order."], "values": {"formation_energy_eV_per_atom": -0.148, "energy_above_hull_meV_per_atom": 29, "cohesive_energy_eV_per_atom": 5.23, "band_gap_eV": 0.0, "states_at_fermi_level_per_eV_per_atom": 1.06, "unenhanced_sommerfeld_coefficient_mJ_per_K2_per_mol_of_atoms": 2.51, "density_g_per_cm3": 14.9, "volume_Å3_per_atom": 12.85, "magnetic_order": "ferromagnetic", "kind_of_order_is_decided_in_this_method": true, "net_moment_μB_per_formula_unit": 10.09, "formation_energy_with_spin_orbit_eV_per_atom": -0.142, "band_gap_with_spin_orbit_eV": 0.0, "states_at_fermi_level_with_spin_orbit_per_eV_per_atom": 1.08, "dimensions_of_bonding": 3, "is_polar": false, "nearest_neighbours_Å": {"Ni–Pt": 2.54, "Fe–Ni": 2.59}, "neighbours": {"Fe": "8 Ni (4 at 2.59 and 4 at 2.60 Å) and 4 Pt at 2.61 Å [cuboctahedron]", "Ni1": "6 Pt (2 at 2.54 and 4 at 2.63 Å), 2 Fe at 2.60 Å and 4 Ni at 2.65 Å [cuboctahedron]", "Ni2": "1 Fe at 2.59 Å, 7 Pt at 2.60 to 2.70 Å and 4 Ni (2 at 2.65 and 2 at 2.69 Å) [cuboctahedron]", "Pt1": "8 Ni (4 at 2.61 and 4 at 2.63 Å) and 4 Pt at 2.67 Å [cuboctahedron]", "Pt2": "8 Ni (2 at 2.61, 4 at 2.62 and 2 at 2.63 Å) and 4 Pt (2 at 2.67 and 2 at 2.72 Å) [cuboctahedron]", "Pt3": "8 Ni (2 at 2.54, 4 at 2.60 and 2 at 2.70 Å), 2 Fe at 2.61 Å and 2 Pt at 2.72 Å [cuboctahedron]"}, "shortest_distances_of_other_pairs_Å": {"Fe–Fe": 3.76}, "lowest_mixture_of_other_formulas": [{"formula": "FeNi4Pt4", "space_group": "I4/mmm", "share_of_atoms": 0.6, "formation_energy_eV_per_atom": -0.201, "structure_is_from": "Alexandria"}, {"formula": "Ni3Pt", "space_group": "Pm-3m", "share_of_atoms": 0.2, "formation_energy_eV_per_atom": -0.09, "structure_is_from": "the Materials Project"}, {"formula": "FeNi5Pt6", "space_group": "Cmmm", "share_of_atoms": 0.2, "formation_energy_eV_per_atom": -0.191, "structure_is_from": "OQMD"}], "energy_above_that_mixture_meV_per_atom": 29}, "structure": {"cell": {"a": 3.762, "b": 7.244, "c": 11.317}, "sites": [["Fe", "2a", 0, 0, 0], ["Ni", "4h", 0, 0.2532, 0.5], ["Ni", "8l", 0, 0.2479, 0.1651], ["Pt", "2d", 0.5, 0, 0.5], ["Pt", "4i", 0, 0, 0.3329], ["Pt", "4j", 0.5, 0, 0.1594]], "relaxed_in": "r²SCAN", "before_relaxation": {"source": "a calculated one from the Alexandria database", "space_group": "Immm", "cell": {"a": 3.796, "b": 7.321, "c": 11.371}, "sites": [["Fe", "2a", 0, 0, 0], ["Ni", "4h", 0, 0.2543, 0.5], ["Ni", "8l", 0, 0.2472, 0.165], ["Pt", "2d", 0.5, 0, 0.5], ["Pt", "4i", 0, 0, 0.3331], ["Pt", "4j", 0.5, 0, 0.1599]]}}, "run_times": {"relaxation_and_ground_state": ["The learned potential PET-OMat, first guess at the structure, which DFT may not use (12 atoms): 6 s on 4 vCPUs (AMD EPYC).", "r²SCAN single point, 2 runs (12 atoms): 15 s (288 k-points, light settings) and 20 s (72 k-points, spin-polarised) on 4 vCPUs (Intel Xeon).", "r²SCAN single point, 10 runs (spin-polarised): from 8 s (12 atoms, 288 k-points, light settings) to 3.0 min (48 atoms, 80 k-points, light settings) on 16 vCPUs, summing to 9.1 min.", "r²SCAN relaxation, 3 runs (spin-polarised): from 25 s (12 atoms, 288 k-points, 4 steps) to 1.8 min (24 atoms, 144 k-points, 5 steps) on 16 vCPUs (Intel Xeon), summing to 2.9 min.", "r²SCAN single point (24 atoms, 150 k-points, spin-polarised, light settings): 48 s on 16 vCPUs (Intel Xeon).", "r²SCAN relaxation (24 atoms, 144 k-points, spin-polarised, 6 steps): 7.9 min on 16 vCPUs (Intel Xeon).", "r²SCAN single point with band energies (12 atoms, 675 k-points, bands at 233 k-points, spin-polarised): 80 s on 16 vCPUs (Intel Xeon).", "r²SCAN single point with density of states (12 atoms, 135 k-points, 1,080-point k-mesh for the density of states, spin-polarised): 55 s on 16 vCPUs (Intel Xeon).", "r²SCAN+SOC single point with density of states (12 atoms, 135 k-points, 1,080-point k-mesh for the density of states): 70 s on 16 vCPUs (Intel Xeon).", "Together these used 6.5 vCPU-hours."]}}